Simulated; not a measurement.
{"formula": "C10H8Br2Cl2CuN2", "space_group": "P2_1/c", "property": "electric field gradients and quadrupole couplings", "method": {"name": "r²SCAN+rVV10", "program": "dft", "known_error": "In our tests on 74 crystals, none a known magnet or with a U, 83 quadrupole couplings lay typically 10% from the measured ones, but small ones can be far off, and in four salts with nearly degenerate d orbitals Fe's Mössbauer splittings were mostly 1.6 to 3 times too large."}, "notes": ["The gradients are for atoms at rest. Vzz is the tensor's principal value of largest size. A coupling is the size of eQVzz/h, for the isotope's tabulated quadrupole moment Q (Stone, IAEA, INDC(NDS)-0833, 2021). A site's number counts its element's sites in the structure's order.", "The gradients are those of the magnetic state, whose order, uneven filling of the orbitals or slight distortion can give a site a gradient or an asymmetry that the structure's symmetry forbids. Where it makes a site's atoms differ, the largest is given. An NQR line leaves out the hyperfine field of that order, which would split it.", "Our tests had no ²H, and no ¹⁴N in a molecule. Where water or a CH₃, NH₃ or NH₄ group turns, a measured coupling is an average, and can be far smaller.", "The remaining notes are on the crystal's structure and ground state.", "r²SCAN binds monovalent Cu in halides too weakly against divalent Cu and the metal, by 0.3 to 0.5 eV for each Cu atom in our tests against measurement. So it makes the real CuCl, CuBr and CuI unstable, and halides with less Cu too stable.", "Without a U, the gap in r²SCAN+rVV10 of a compound with moments on an open d shell can be several times too narrow.", "r²SCAN+rVV10 can choose the wrong magnetic order, or give one to a crystal that really has none."], "caution": "Some of these results are doubtful; see the notes after them.", "structure": {"cell": {"a": 3.791, "b": 13.774, "c": 11.903, "beta": 90.66}, "sites": [["N", "4e", 0.0038, 0.1395, 0.9556], ["H", "4e", 0.009, 0.0912, 0.3652], ["H", "4e", 0.2177, 0.6077, 0.6985], ["H", "4e", 0.2256, 0.1823, 0.1068], ["H", "4e", 0.232, 0.7188, 0.2617], ["Cu", "2a", 0, 0, 0], ["C", "4e", 0.0072, 0.1667, 0.3909], ["C", "4e", 0.12, 0.6658, 0.6457], ["C", "4e", 0.1277, 0.2074, 0.0261], ["C", "4e", 0.134, 0.1956, 0.4954], ["C", "4e", 0.1248, 0.7381, 0.1801], ["Br", "4e", 0.3088, 0.104, 0.6004], ["Cl", "4e", 0.361, 0.5358, 0.3514]], "relaxed_in": "r²SCAN+rVV10", "starting_structure": "a measured one from the Crystallography Open Database"}, "values": {"sites": {"N": {"Vzz_1e21_V_per_m2": -5.53, "asymmetry": 0.14, "isotope": "14N", "quadrupole_coupling_size_MHz": 2.73, "highest_NQR_line_MHz": 2.14}, "H1": {"Vzz_1e21_V_per_m2": 2.81, "asymmetry": 0.04, "isotope": "2H", "quadrupole_coupling_size_MHz": 0.194, "highest_NQR_line_MHz": 0.147}, "H2": {"Vzz_1e21_V_per_m2": 2.8, "asymmetry": 0.08, "isotope": "2H", "quadrupole_coupling_size_MHz": 0.193, "highest_NQR_line_MHz": 0.149}, "H3": {"Vzz_1e21_V_per_m2": 2.77, "asymmetry": 0.09, "isotope": "2H", "quadrupole_coupling_size_MHz": 0.191, "highest_NQR_line_MHz": 0.147}, "H4": {"Vzz_1e21_V_per_m2": 2.84, "asymmetry": 0.04, "isotope": "2H", "quadrupole_coupling_size_MHz": 0.197, "highest_NQR_line_MHz": 0.149}, "Cu": {"Vzz_1e21_V_per_m2": -8.83, "asymmetry": 0.06, "Vzz_axis": "at 90° to its shortest bond (to N)", "isotope": "63Cu", "quadrupole_coupling_size_MHz": 47.0, "highest_NQR_line_MHz": 23.5}, "C1": {"Vzz_1e21_V_per_m2": 3.62, "asymmetry": 0.2}, "C2": {"Vzz_1e21_V_per_m2": 3.14, "asymmetry": 0.99}, "C3": {"Vzz_1e21_V_per_m2": -2.66, "asymmetry": 0.97}, "C4": {"Vzz_1e21_V_per_m2": -3.2, "asymmetry": 0.52}, "C5": {"Vzz_1e21_V_per_m2": 3.07, "asymmetry": 0.08}, "Br": {"Vzz_1e21_V_per_m2": 77.3, "asymmetry": 0.07, "isotope": "79Br", "quadrupole_coupling_size_MHz": 577, "highest_NQR_line_MHz": 289}, "Cl": {"Vzz_1e21_V_per_m2": 12.0, "asymmetry": 0.36, "isotope": "35Cl", "quadrupole_coupling_size_MHz": 23.8, "highest_NQR_line_MHz": 12.1}}}, "ground_state": {"method": "r²SCAN+rVV10", "program": "dft", "energy_above_hull_meV_per_atom": 294, "magnetic_order": "antiferromagnetic"}, "notes_on_the_results": {"notes": ["Among the atoms of Cu, Vzz lies along 2 different directions.", "By Löwdin's projections, Cu's d orbitals hold 9.38 electrons, and dxy + dx²−y² − (dxz + dyz)/2 − dz² is −0.53, with z along the axis of Vzz. These counts move charge from anions to cations, so they compare only between sites with like neighbours, and to about 0.03 electron. A positive imbalance makes Vzz more positive, but uneven p orbitals, which aren't counted, often outweigh it.", "Where the asymmetry is near 1, Vzz's sign and axis say little."]}, "run_times": {"this_property": ["r²SCAN+rVV10 single point with electric field gradients (100 atoms, 32 k-points, spin-polarised): 2.8 min on 16 vCPUs (Intel Xeon).", "r²SCAN+rVV10 single point (100 atoms, 32 k-points, spin-polarised): 3.7 min on 16 vCPUs (Intel Xeon).", "Together these used 1.7 vCPU-hours."]}}